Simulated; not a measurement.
{"reaction": "SeH2 → SeH + H", "what": "Loss of H from selenium dihydride as a radical, in the gas", "about": "Each species is calculated as one uncharged molecule in vacuum, in its lowest form found, whatever its form in a real solid, liquid or vapour. Molecules are chosen to fill series, and some have never been made.", "series": ["Loss of H from MH2 as a radical, in the gas", "Loss of X from SeHX as a radical, in the gas", "Loss of X from SeX2 as a radical, in the gas", "Loss of H from SeHZ as a radical, in the gas"], "method": {"program": "The DFT code, in Gaussian basis sets, with all electrons and scalar relativity (X2C).", "structures": "Shapes, conformers and spins were searched with the learned potential OrbMol-v2. The lowest few of each spin were then relaxed in PBE0-D3(BJ), which also gave the harmonic vibrations. That used x2c-TZVPPall on C and H, and the energies' basis on other atoms.", "energies": "Single points on those structures, each with a search for lower electronic states, in x2c-TZVPPall (quadruple zeta from K on) with added diffuse functions, and with no counterpoise correction. Open shells are unrestricted, and so is a singlet where that lowers it. Each species has the spin that is lowest in ωB97M-V, which is the main method. ωB97M(2) is a double hybrid.", "CCSD(T)": "On restricted Hartree–Fock orbitals, in x2c-TZVPPall, plus MP2's change on going to x2c-QZVPPall with added diffuse functions. Hf to Hg instead have cc-pwCVTZ-PP and cc-pwCVQZ-PP, with core potentials. The valence is correlated, with any shells just under it, and the rest is frozen. It isn't extrapolated to a complete basis.", "thermal_terms": "An ideal gas at 1 bar, of rigid rotors with PBE0-D3(BJ)'s unscaled harmonic vibrations. The entropy of modes under about 100 cm⁻¹ is damped by Grimme's formula. Only one conformer counts, so entropies and free energies of floppy molecules are rough. All the methods share these terms, and the spin–orbit shift.", "charges_and_bond_orders": "Intrinsic charges and spin populations come from the DFT code's own form of intrinsic atomic orbitals, and bond orders are Wiberg–Mayer indices in similar orbitals.", "spin_orbit_coupling": "Only degenerate radicals' first-order lowering is counted, from their PBE0 orbitals, or for a free atom from the DFT code's built-in PBE atom."}, "check_against_measurements": "On 36 measured main-group bond enthalpies (nearly all to H, halogens or alkyls, and none of them to Ga or In), ωB97M-V is off by a mean of 10 kJ/mol (3.1%), and passes the marks that were set beforehand. Its changes between like molecules are 18% off, and 40 of the 40 clear ones have the right sign. The other methods' mean errors are PBE0-D3(BJ) 4.7% on 39, r²SCAN-D4 5.4% on 39, ωB97M(2) 3.3%, CCSD(T) 3.3% on 38. Cases that the two ωB97M functionals were probably fitted to don't count for those.", "check_of_the_search": "Of 139 random reactions that were searched again, with 2.5 times the effort and other random starts, 0 of 263 species and 2 of 32 saddles came out over 4 kJ/mol lower. The largest fall in a barrier was 41 kJ/mol (13%). The reaction enthalpies moved by a mean of 0.1 kJ/mol (0.04%). That leaves out 1 whose repeat hadn't ended.", "products_less_reactants": {"enthalpy_at_298_K_kJ_per_mol": {"ωB97M-V": 322.4, "PBE0-D3(BJ)": 319.9, "r²SCAN-D4": 323.8, "ωB97M(2)": 328.3, "CCSD(T)": 328.1}, "agreement": "The 5 values agree on its sign. They span 8 kJ/mol, or 3% of ωB97M-V's.", "its_parts_kJ_per_mol": {"ωB97M-V electronic energy": 349.1, "spin–orbit shift": -10.6, "PBE0-D3(BJ) zero-point energy": -21.1, "heating to 298 K": 4.9}, "PBE0-D3(BJ)_entropy_at_298_K_J_per_mol_K": 100, "ωB97M-V_Gibbs_energy_at_1_bar_kJ_per_mol": {"298 K": 292, "500 K": 271, "700 K": 249}, "D3(BJ)_dispersion's_part_of_PBE0's_value_kJ_per_mol": 1.0}, "the_broken_bond_in_PBE0-D3(BJ)": {"ligand": "H", "distances_Å": {"Se–H": 1.464}, "bond_order": 0.99, "relaxed_force_constant_N_per_m": 351, "ligand's_intrinsic_charge_e": 0.09, "ligand's_Bader_charge_e": -0.09, "electronic_energy_to_part_the_unrelaxed_fragments_kJ_per_mol": 346, "their_relaxation_afterwards_kJ_per_mol": {"the rest": 0, "the ligand": 0}}, "ceilings_on_the_rate": {"method": "A rough ceiling, as no path was searched: the equilibrium constant, times the rate at which the two products would rejoin if every collision of hard spheres 5 Å across did so, and at most kT/h. A barrier to rejoining, a change of spin or the need to line up makes the real rate lower, perhaps by powers of ten. It's the forward rate alone, in the high-pressure limit, so a small molecule at a reactor's pressure can be far slower, and a surface far faster. The rates aren't checked against measurements, and an error of 10 kJ/mol changes one 8-fold at 300 °C. The methods share their entropies, whose error can be tenfold too, and isn't in the spread.", "200 °C": {"log10_of_the_rate_per_s": {"ωB97M-V": -19.7, "PBE0-D3(BJ)": -19.4, "r²SCAN-D4": -19.8, "ωB97M(2)": -20.3, "CCSD(T)": -20.3}, "spread_across_methods_in_powers_of_ten": 0.9, "in_ωB97M-V": {"set_by": "the products' parting", "ΔH_kJ_per_mol": 325, "log10_of_the_prefactor_of_exp(−ΔH/RT)_per_s": 16.2}}, "300 °C": {"log10_of_the_rate_per_s": {"ωB97M-V": -13.5, "PBE0-D3(BJ)": -13.2, "r²SCAN-D4": -13.6, "ωB97M(2)": -14.0, "CCSD(T)": -14.0}, "spread_across_methods_in_powers_of_ten": 0.8, "in_ωB97M-V": {"set_by": "the products' parting", "ΔH_kJ_per_mol": 326, "log10_of_the_prefactor_of_exp(−ΔH/RT)_per_s": 16.3}}, "400 °C": {"log10_of_the_rate_per_s": {"ωB97M-V": -9.1, "PBE0-D3(BJ)": -8.9, "r²SCAN-D4": -9.2, "ωB97M(2)": -9.5, "CCSD(T)": -9.5}, "spread_across_methods_in_powers_of_ten": 0.6, "in_ωB97M-V": {"set_by": "the products' parting", "ΔH_kJ_per_mol": 328, "log10_of_the_prefactor_of_exp(−ΔH/RT)_per_s": 16.3}}}, "species": [{"species": "SeH2", "name": "selenium dihydride", "formula": "H2Se", "spin": "singlet", "starts_relaxed": {"by the learned potential": 8, "by DFT, until clearly higher": 3}, "in_PBE0-D3(BJ)": {"bonds_to_the_centre": [{"ligand": "H", "count": 2, "distances_Å": {"Se–H": 1.464}, "bond_order": 0.99, "relaxed_force_constant_N_per_m": 351, "ligand's_intrinsic_charge_e": 0.09}], "angles_degrees": {"H–Se–H": [91]}, "centre's_charge_e": {"intrinsic": -0.17, "Bader": 0.18}, "dipole_moment_D": 0.64, "highest_filled_level_eV": -7.11, "orbital_gap_eV": 6.62, "zero_point_energy_kJ_per_mol": 35.6, "entropy_at_298_K_J_per_mol_K": 219, "strongest_harmonic_infrared_bands_[cm⁻¹,km/mol]": [[1059, 2], [2441, 8], [2455, 7]], "atoms_Å": "Se 0.000 0.000 0.000; H -1.178 -0.353 -0.796; H -0.634 1.249 0.429"}}, {"species": "SeH", "name": "selenium monohydride", "formula": "HSe", "spin": "doublet", "⟨S²⟩_in_ωB97M-V": 0.753, "starts_relaxed": {"by the learned potential": 8, "by DFT, until clearly higher": 1}, "in_PBE0-D3(BJ)": {"bonds_to_the_centre": [{"ligand": "H", "count": 1, "distances_Å": {"Se–H": 1.468}, "bond_order": 0.99, "relaxed_force_constant_N_per_m": 346, "ligand's_intrinsic_charge_e": 0.09}], "centre's_charge_e": {"intrinsic": -0.09, "Bader": 0.09}, "centre's_intrinsic_spin_population": 1.02, "dipole_moment_D": 0.48, "highest_filled_level_eV": -6.99, "orbital_gap_eV": 2.6, "zero_point_energy_kJ_per_mol": 14.5, "entropy_at_298_K_J_per_mol_K": 205, "strongest_harmonic_infrared_bands_[cm⁻¹,km/mol]": [[2429, 10]], "atoms_Å": "Se 0.000 0.000 0.000; H -0.220 0.365 1.405"}}, {"species": "H", "name": "hydrogen atom", "formula": "H", "smiles": "[H]", "spin": "doublet", "⟨S²⟩_in_ωB97M-V": 0.75}], "run_times": ["search over shapes, conformers and spins, with the learned potential OrbMol-v2, 2 runs (2 to 3 atoms): 10 to 12 s each on 4 vCPUs (AMD EPYC, Intel Xeon).", "PBE0-D3(BJ) relaxations and vibrations, in the DFT code, 3 runs (1 to 3 atoms): 4 to 16 s each on 4 vCPUs (AMD EPYC, Intel Xeon).", "single points in four functionals, with PBE0's charges and bond orders, in the DFT code, 3 runs (1 to 3 atoms): 7 to 10 s each on 4 vCPUs (AMD EPYC, Intel Xeon).", "CCSD(T) in a triple-zeta basis, and MP2 in a quadruple-zeta one, in the DFT code, 3 runs (1 to 3 atoms): 2 to 4 s each on 4 vCPUs (AMD EPYC).", "PBE0-D3(BJ) single points of the two unrelaxed fragments, in the DFT code (2 atoms): 3 s on 4 vCPUs (AMD EPYC)."]}